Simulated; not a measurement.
{"series": "on β-Si₃N₄(0001) with 6.0 NH₂ and 6.0 NH per nm²: TaL₅ binds at N–H and loses L as HL", "what_changes": "the ligand L", "about": "These values are gathered from the members' own records, and the series may have further members that aren't given here. A pair of members is compared in the methods that have both. The methods disagree on it if two put it in opposite orders, each by more than any stated margin, and it's otherwise too close to tell if one is within that margin. Signs are counted likewise. A percentage is null where the mean size is within the margin. Agreement between methods doesn't show that they're right.", "quantities": [{"quantity": "the adsorption energy, in eV", "methods_and_checks": ["Plane-wave PAW DFT on slabs in the DFT code, with no zero-point terms. A learned potential proposed the structures, r²SCAN+rVV10 converged them, and any other method is a single point on those. This sort of step missed our check against measurements. Against 4 measured apparent activation energies, of silanes with silica's OH and of water with Al–CH₃, with zero-point terms added, r²SCAN+rVV10 was off by 0.27 eV on average (31% of their mean size), and too low in 2. On the same structures the error was 0.26 eV (30%) in HSE06-D3(BJ), 0.28 eV (33%) in rev-vdW-DF2, 0.48 eV (56%) in RPBE. Of 5 differences over 0.3 eV between those cases, r²SCAN+rVV10 had the right sign in 3, and was off by 0.45 eV (55%) on average. One reference was measured in supercritical CO₂, and one is our slope through two measured rates. No barrier of a metal precursor, or on a nitride, was checked. As a rough test of energies, one molecule's ligand exchanges in r²SCAN+rVV10 released this share of a whole cycle's measured heat, which includes the film's condensation: 72% for Al₂O₃. RPBE has no dispersion term, so can put a state that dispersion binds, as it does a large adsorbed molecule, far too high. The methods' agreement is therefore also counted without it."], "members": [{"member": "Cl", "note": "Its own record lists a doubt.", "r²SCAN+rVV10": -1.56, "HSE06-D3(BJ)": -1.77, "rev-vdW-DF2": -1.34, "RPBE": -0.06, "ωB97M-V": -1.63}, {"member": "NMe₂", "note": "Its own record lists a doubt.", "r²SCAN+rVV10": -0.73, "HSE06-D3(BJ)": -0.8, "rev-vdW-DF2": -0.59, "RPBE": 0.52, "ωB97M-V": -0.8}], "agreement": {"margin": 0.03, "all methods but RPBE": {"on_each_member's_sign": {"agree": 2, "disagree": 0}, "on_each_pair's_order": {"agree": 1, "disagree": 0}}, "all methods": {"on_each_member's_sign": {"agree": 1, "disagree": 1}, "on_each_pair's_order": {"agree": 1, "disagree": 0}}, "HSE06-D3(BJ) against r²SCAN+rVV10": {"on_each_member's_sign": {"agree": 2, "disagree": 0}, "on_each_pair's_order": {"agree": 1, "disagree": 0}, "mean_difference": -0.14, "mean_absolute_difference_as_percent_of_the_mean_size": 12.2, "mean_absolute_difference_in_changes_between_members_as_percent_of_their_mean_size": 16.9}, "rev-vdW-DF2 against r²SCAN+rVV10": {"on_each_member's_sign": {"agree": 2, "disagree": 0}, "on_each_pair's_order": {"agree": 1, "disagree": 0}, "mean_difference": 0.18, "mean_absolute_difference_as_percent_of_the_mean_size": 15.7, "mean_absolute_difference_in_changes_between_members_as_percent_of_their_mean_size": 9.6}, "ωB97M-V against r²SCAN+rVV10": {"on_each_member's_sign": {"agree": 2, "disagree": 0}, "on_each_pair's_order": {"agree": 1, "disagree": 0}, "mean_difference": -0.07, "mean_absolute_difference_as_percent_of_the_mean_size": 6.1, "mean_absolute_difference_in_changes_between_members_as_percent_of_their_mean_size": 0.0}, "RPBE against r²SCAN+rVV10": {"on_each_member's_sign": {"agree": 1, "disagree": 1}, "on_each_pair's_order": {"agree": 1, "disagree": 0}, "mean_difference": 1.38, "mean_absolute_difference_as_percent_of_the_mean_size": 120.1, "mean_absolute_difference_in_changes_between_members_as_percent_of_their_mean_size": 30.1}}}, {"quantity": "the reaction energy, in eV", "methods_and_checks": ["Plane-wave PAW DFT on slabs in the DFT code, with no zero-point terms. A learned potential proposed the structures, r²SCAN+rVV10 converged them, and any other method is a single point on those. This sort of step missed our check against measurements. Against 4 measured apparent activation energies, of silanes with silica's OH and of water with Al–CH₃, with zero-point terms added, r²SCAN+rVV10 was off by 0.27 eV on average (31% of their mean size), and too low in 2. On the same structures the error was 0.26 eV (30%) in HSE06-D3(BJ), 0.28 eV (33%) in rev-vdW-DF2, 0.48 eV (56%) in RPBE. Of 5 differences over 0.3 eV between those cases, r²SCAN+rVV10 had the right sign in 3, and was off by 0.45 eV (55%) on average. One reference was measured in supercritical CO₂, and one is our slope through two measured rates. No barrier of a metal precursor, or on a nitride, was checked. As a rough test of energies, one molecule's ligand exchanges in r²SCAN+rVV10 released this share of a whole cycle's measured heat, which includes the film's condensation: 72% for Al₂O₃. RPBE has no dispersion term, so can put a state that dispersion binds, as it does a large adsorbed molecule, far too high. The methods' agreement is therefore also counted without it."], "members": [{"member": "Cl", "note": "Its own record lists a doubt.", "r²SCAN+rVV10": -0.95, "HSE06-D3(BJ)": -1.3, "rev-vdW-DF2": -0.84, "RPBE": 0.01, "ωB97M-V": -1.13}, {"member": "NMe₂", "note": "Its own record lists a doubt.", "r²SCAN+rVV10": -0.21, "HSE06-D3(BJ)": -0.42, "rev-vdW-DF2": -0.08, "RPBE": 1.05, "ωB97M-V": -0.32}], "agreement": {"margin": 0.03, "all methods but RPBE": {"on_each_member's_sign": {"agree": 2, "disagree": 0}, "on_each_pair's_order": {"agree": 1, "disagree": 0}}, "all methods": {"on_each_member's_sign": {"agree": 0, "disagree": 1, "too_close_to_tell": 1}, "on_each_pair's_order": {"agree": 1, "disagree": 0}}, "HSE06-D3(BJ) against r²SCAN+rVV10": {"on_each_member's_sign": {"agree": 2, "disagree": 0}, "on_each_pair's_order": {"agree": 1, "disagree": 0}, "mean_difference": -0.28, "mean_absolute_difference_as_percent_of_the_mean_size": 48.3, "mean_absolute_difference_in_changes_between_members_as_percent_of_their_mean_size": 18.9}, "rev-vdW-DF2 against r²SCAN+rVV10": {"on_each_member's_sign": {"agree": 2, "disagree": 0}, "on_each_pair's_order": {"agree": 1, "disagree": 0}, "mean_difference": 0.12, "mean_absolute_difference_as_percent_of_the_mean_size": 20.7, "mean_absolute_difference_in_changes_between_members_as_percent_of_their_mean_size": 2.7}, "ωB97M-V against r²SCAN+rVV10": {"on_each_member's_sign": {"agree": 2, "disagree": 0}, "on_each_pair's_order": {"agree": 1, "disagree": 0}, "mean_difference": -0.145, "mean_absolute_difference_as_percent_of_the_mean_size": 25.0, "mean_absolute_difference_in_changes_between_members_as_percent_of_their_mean_size": 9.5}, "RPBE against r²SCAN+rVV10": {"on_each_member's_sign": {"agree": 0, "disagree": 1, "too_close_to_tell": 1}, "on_each_pair's_order": {"agree": 1, "disagree": 0}, "mean_difference": 1.11, "mean_absolute_difference_as_percent_of_the_mean_size": 191.4, "mean_absolute_difference_in_changes_between_members_as_percent_of_their_mean_size": 40.5}}}]}